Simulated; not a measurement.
{"formula": "Ba2Cu3O5", "space_group": "Cmmm", "property": "surface energy and band edges", "of": {"face": "(1 1 0)", "termination": "half a plane of O, with Ba at 0.40 Å, O at 0.80 Å and Cu at 1.18 Å beneath it as cut"}, "method": {"name": "r²SCAN on a slab, with HSE06 for the band edges that are marked so", "program": "dft"}, "notes": ["The cut leaves half of one plane on each side, and a face that ends in a whole plane can have very different values.", "The cut breaks 15.6 Ba–O (2.77 to 2.79 Å) and 7.8 Cu–O (1.99 to 2.00 Å) bonds per nm², for the two new faces together.", "The slab is bare and stoichiometric. A learned potential (PET-OMat) chose its cut and starting positions, from which r²SCAN relaxed it, with its middle held.", "The remaining notes are on the crystal's structure and ground state.", "r²SCAN can choose the wrong magnetic order, or give one to a crystal that really has none."], "caution": "Some of these results are doubtful; see the notes after them.", "structure": {"cell": {"a": 3.975, "b": 19.5, "c": 3.856}, "sites": [["Ba", "4i", 0, 0.1032, 0], ["Cu", "2c", 0.5, 0, 0.5], ["Cu", "4j", 0, 0.3017, 0.5], ["O", "2d", 0, 0, 0.5], ["O", "4j", 0, 0.2054, 0.5], ["O", "4j", 0, 0.3999, 0.5]], "relaxed_in": "r²SCAN", "starting_structure": "a calculated one from the Alexandria database", "slab": {"atoms": 100, "thickness_A": 19.5, "surface_cell": {"a": 7.71, "b": 9.95, "gamma": 90.0}}}, "values": {"surface_energy_J_per_m2": null, "ionisation_energy_eV": null, "electron_affinity_eV": null}, "ground_state": {"method": "r²SCAN", "program": "dft", "energy_above_hull_meV_per_atom": 29, "magnetic_order": "antiferromagnetic"}, "notes_on_the_results": {"notes": ["The slab, or the cell that it's set against, may not have kept the crystal's state of spins and orbitals, since the slab has under a quarter of that cell's gap. So its figures are unreliable, and none is given as a value.", "The remaining notes are on the crystal's structure and ground state.", "Learned potentials relaxed some other structures of this formula and put them higher, and DFT didn't calculate them, so one may still be lower.", "Without a U, the gap in r²SCAN of a compound with moments on an open d shell can be several times too narrow."], "on_the_method": {"known_error": "None applies, since it gives no value."}}, "run_times": {"this_property": ["The learned potential PET-OMat, first guess at the structure, which DFT may not use (20 atoms): 10 s on 4 vCPUs (AMD EPYC).", "The learned potential PET-OMat, screening and relaxations of candidate slabs, 6 runs: from 8 s (at most 96 atoms) to 6.0 min (at most 96 atoms, 10 faces) on 16 vCPUs (AMD EPYC), summing to 16 min.", "r²SCAN relaxation in a fixed cell, with its SCF unconverged, 2 runs (120 atoms, 9 k-points, spin-polarised, cell with vacuum): 50 min to 3.5 h each on 16 vCPUs (Intel Xeon).", "r²SCAN relaxation in a fixed cell, out of memory (120 atoms, 9 k-points, spin-polarised, cell with vacuum): 2 s on 32 vCPUs (AMD EPYC).", "r²SCAN single point, 12 runs (spin-polarised): from 12 s (20 atoms, 144 k-points) to 14 min (100 atoms, 48 k-points, cell with vacuum) on 16 vCPUs, summing to 42 min.", "r²SCAN relaxation in a fixed cell, 8 runs (spin-polarised, cell with vacuum): from 28 s (40 atoms, 16 k-points, 5 steps) to 19 min (100 atoms, 20 k-points, 10 steps) on 16 vCPUs (AMD EPYC), summing to 33 min.", "r²SCAN single point with band energies, 2 runs (spin-polarised): 14 s (20 atoms, 75 k-points, bands at 1 k-point) and 1.8 min (60 atoms, 36 k-points, bands at 24 k-points, cell with vacuum) on 16 vCPUs (AMD EPYC).", "r²SCAN single point with band energies (20 atoms, 30 k-points, bands at 1 k-point, spin-polarised): 21 s on 4 vCPUs (Intel Xeon).", "HSE06 single point with band energies (20 atoms, 30 k-points, bands at 3 k-points, spin-polarised): 28 s on 16 vCPUs (AMD EPYC).", "HSE06 single point, 3 runs (9 k-points, spin-polarised, cell with vacuum): from 1.9 min (40 atoms) to 26 min (60 atoms) on 16 vCPUs, summing to 40 min.", "Together these used 105 vCPU-hours.", "These runs were for 4 cuts of its faces together."]}}